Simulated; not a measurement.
{"formula": "V4CrAl", "space_group": "P2/m", "property": "magnetic ground state among collinear orders", "method": {"name": "r²SCAN", "program": "dft", "known_error": "On metals of V to Ni other than oxides and halides in our tests, it told rightly whether a magnet has a net moment or is an antiferromagnet in 82 of 96, made strong magnets' net moments 14% too large on average, and gave moments to 13 of 22 that have no magnetic order. Its competing phases and elements may have used any of our builds. Put on one zero, their energies agreed within 0.13 meV per atom in nine of ten, but about one magnetic run in fifty ended in another state."}, "notes": ["The moments are spins alone, and a site's is that within a sphere whose radius is about 0.4 of its atom's shortest bond.", "A label such as V1 counts that element's sites, in the structure's order.", "r²SCAN puts the magnetic metals Cr, Fe and Co too low in energy beside many of their compounds, so one that has been made can seem unstable, most of all where that element is among its competing phases.", "Plain r²SCAN's moments in the antiferromagnetic metals that we tested were about right where the measured ones are large, but 1 to 2 μB too high where those are about 2 μB or less. Plain r²SCAN also gives moments, small or large, to many metals that have no magnetic order."], "caution": "Some of these results are doubtful; see the notes after them.", "values": {"magnetic_order": "antiferromagnetic", "kind_of_order_is_decided_in_this_method": true, "net_moment_μB_per_formula_unit": 0.0, "site_moments_μB": {"V1": [1.06, -1.06], "Cr": [1.65, -1.65]}, "list_of_orders": [{"order": "the ground state's order (spins opposed in all of the V1–V1 pairs at 2.54 Å, all of the Cr–V1 pairs at 2.58 Å, none of the V1–V1 pairs at 2.72 Å and all at 4.26 Å)", "energy_meV_per_magnetic_atom": -56}, {"order": "spins opposed in all of the V1–V1 pairs at 2.54 Å, all of the V2–V2 pairs at 2.54 Å, none of the Cr–V1 pairs at 2.58 Å, none of the V1–V1 pairs at 2.72 Å and none at 4.26 Å (0.8 μB on V)", "energy_meV_per_magnetic_atom": -39}, {"order": "spins opposed in all of the V1–V1 pairs at 2.54 Å, all of the Cr–V1 pairs at 2.58 Å, none of the V1–V1 pairs at 2.72 Å and none at 4.26 Å", "energy_meV_per_magnetic_atom": -26}, {"order": "Cr opposed to V (spins opposed in none of the V1–V1 pairs at 2.54 Å, none of the V2–V2 pairs at 2.54 Å, all of the Cr–V1 pairs at 2.58 Å, none of the V1–V1 pairs at 2.72 Å and none at 4.26 Å) (0.6 μB on Cr)", "energy_meV_per_magnetic_atom": -5.3}, {"order": "no moments", "energy_meV_per_magnetic_atom": 0}]}, "structure": {"cell": {"a": 2.543, "b": 4.261, "c": 7.457, "beta": 90.31}, "sites": [["V", "2m", 0.3658, 0, 0.3232], ["V", "2n", 0.3269, 0.5, 0.8385], ["Cr", "1a", 0, 0, 0], ["Al", "1f", 0, 0.5, 0.5]], "relaxed_in": "r²SCAN", "starting_structure": "a calculated one from the Alexandria database"}, "ground_state": {"method": "r²SCAN", "program": "dft", "energy_above_hull_meV_per_atom": 125}, "notes_on_the_results": {"notes": ["By their coarse meshes of k-points, the list's energies can be several meV off.", "Spins are opposed in all of the Cr–Cr pairs at 2.54 Å and in all of the V1–V1 pairs at 2.54 Å.", "This is the lowest state found from 51 collinear starts. The list's distances and energies, per magnetic atom, are from rougher runs with fewer k-points, on one structure close to the final one. With the two compared states relaxed and with the full k-points, this state lies 33 meV per magnetic atom below the state that parallel spins led to. Some spins of a parallel start turned over by themselves, so there is no relaxed parallel state to compare with. The list leaves out further states, from −24 up. The atoms that count as magnetic here are half of the V and all of the Cr."]}}